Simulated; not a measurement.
{"material": "amorphous SiO₂/largely crystalline HfO₂ with an oxide layer of 50% B and 50% In", "family": "dipole layers between amorphous silica and largely crystalline hafnia", "design": {"dopant": "B", "codopant": "In", "share": 50}, "added_cations_1e14_per_cm2": {"B": 3.63, "In": 3.63}, "method": "Learned potentials made this structure. NEP89 quenched the two films, and PET-MAD relaxed them, and then, with every mass set to 25 u, melted the middle of the stack at 5000 K, held it at 3200 K for 4.5 ps, cooled it to 1400 K in 9 ps and then to 100 K, and relaxed it. r²SCAN at 500 eV (PAW, Γ point, dipole correction) then relaxed it for up to 12 steps, towards 0.12 eV/Å. Atoms tagged 0 stayed where the potentials put them, and those tagged 2 moved as one body. The undoped stacks' and crystalline oxides' values were calculated beforehand in the DFT code, with the same PAW files. A threshold shift is the vacuum step of a blank, which is the same stack with a layer of HfO₂, less this stack's.", "check_against_measurements": "This method missed its check: for six elements, differences between mean shifts were 0.32 V off, where 0.25 was allowed and predicting no change gives 0.44. That supports a large change's direction, and not its size. The other quantities are unchecked. No measured shift was compared for B. No measured shift was compared for In.", "limits": "There is no silicon channel, gate metal or fixed charge, and the layer was put at the interface by hand. The potentials have no explicit long-range electrostatics. PET-MAD's energies favour large dipoles more than r²SCAN's do, so it probably exaggerates differences between layers. The slab's free faces can set its gap. The melt's height is fixed by an assumed volume for each oxide, which the added thickness mostly repeats.", "note": "This is one small glass. Its step scatters from glass to glass by 0.6 to 1.2 V, depending on the layer, so only the mean of many is a prediction. A state's shares are as the DFT code divides it among the atoms, and another division would give other shares.", "zero_of_the_shifts": "The blank only adds HfO₂ to HfO₂, which should shift nothing, yet its vacuum step lies 0.26 ± 0.05 V from that of the stack with no layer, for an unknown cause. So the zero of these shifts is unsure by about that much, and those from the blank were mostly more negative than the measured ones. This layer's mean shift is negative from the blank and positive from the stack with no layer, so the calculation doesn't show which way it moves a threshold.", "threshold_shift_of_all_cells_V": {"mean": -0.071, "standard_error": 0.074, "cells": 126, "mean_from_the_stack_with_no_layer": 0.189}, "r2SCAN": {"vacuum_step_hafnia_less_silica_eV": -0.88, "slab_gap_eV": 3.061, "highest_filled_state_shares": {"O": 0.95, "Si": 0.0, "Hf": 0.05, "In": 0.0, "B": 0.0}, "lowest_empty_state_shares": {"O": 0.54, "Si": 0.04, "Hf": 0.07, "In": 0.35, "B": 0.01}, "threshold_shift_V": -0.738, "largest_force_left_eV_per_angstrom": 1.114, "dopants": {"B": {"effective_coordination_number": 2.98, "oxygen_bond_angstrom": 1.373, "share_of_its_oxygens_on_Si": 0.33, "share_of_its_oxygens_on_Hf": 0.5}, "In": {"effective_coordination_number": 4.75, "oxygen_bond_angstrom": 2.15, "share_of_its_oxygens_on_Si": 0.31, "share_of_its_oxygens_on_Hf": 0.56}}, "Si_O_Si_bridges": 42, "oxygens_on_one_Si": 12, "O_O_bonds": 0}, "structure_from_the_learned_potentials": {"cell_angstrom": [10.5, 10.5, 29.0], "elements": "O O O O Si O Si O O O O O Si O O Si Si Si O Si Si O O O Si O Si O O Si O O O Si O O O O O Si Si O O Si O O O O O Si Si O O O O O O Si Si O Si O O O Si Si O O Si O O Si O O Hf Hf O O O O O O O O O Hf Hf O Hf O Hf Hf Hf Hf O O Hf O Hf O O O O O O O O Hf Hf O Hf Hf Hf O O O Hf O O O O O O Hf O Hf O O O O O O Hf Hf O O O Hf O O O O Hf Hf In In O O In O In B B B O O O O B O O O O O", "tags": "10110000110111101011100100001110110111110001000101110100000011100101001011211212112221121211122221221211121222221122222121121111121221211112221211111111111111111111", "positions_angstrom": [[3.964, 8.588, 10.17], [8.443, 6.073, 7.871], [7.251, 6.203, 12.181], [5.112, 0.014, 11.792], [9.724, 2.888, 8.353], [2.887, 0.908, 8.057], [4.263, 3.494, 7.025], [10.034, 6.24, 5.861], [0.604, 8.967, 10.304], [9.746, 0.249, 11.582], [4.219, 4.968, 6.358], [9.277, 6.364, 10.463], [3.59, 1.8, 9.256], [5.447, 6.46, 10.19], [2.249, 6.894, 13.001], [7.697, 0.242, 5.882], [2.72, 2.669, 12.032], [8.454, 5.959, 6.238], [7.317, 1.531, 11.238], [2.935, 5.718, 12.115], [5.711, 6.556, 11.787], [3.634, 6.554, 8.22], [2.22, 6.694, 6.055], [9.437, 2.796, 12.027], [1.938, 1.7, 6.971], [7.77, 4.581, 5.648], [6.352, 8.117, 6.142], [4.83, 7.526, 5.998], [7.61, 4.425, 10.054], [6.088, 0.597, 10.643], [1.846, 1.846, 13.092], [3.028, 2.708, 6.269], [8.907, 8.806, 8.997], [8.745, 5.323, 9.316], [8.655, 2.882, 7.165], [9.29, 1.821, 9.51], [2.87, 6.236, 10.595], [4.29, 2.754, 12.387], [2.61, 2.023, 10.534], [8.998, 1.562, 11.067], [7.491, 9.409, 8.525], [9.236, 10.458, 5.439], [0.541, 7.594, 7.956], [10.272, 9.245, 11.704], [6.641, 9.567, 5.41], [3.904, 3.24, 8.617], [10.012, 4.357, 8.987], [6.776, 9.848, 9.895], [6.643, 8.289, 7.725], [3.976, 7.01, 9.702], [8.449, 7.03, 17.448], [0.773, 8.779, 12.881], [7.672, 0.173, 7.516], [8.933, 8.36, 12.008], [0.144, 10.117, 7.724], [0.609, 8.67, 5.555], [5.844, 3.1, 6.854], [0.024, 8.908, 8.804], [0.727, 7.261, 6.356], [7.322, 1.73, 5.33], [8.808, 6.77, 11.947], [2.227, 4.274, 12.211], [4.583, 5.573, 12.505], [1.306, 0.767, 5.798], [0.179, 10.134, 6.093], [4.369, 9.094, 11.695], [0.671, 2.4, 7.771], [3.642, 4.947, 15.063], [3.73, 6.478, 6.622], [7.495, 7.1, 5.596], [5.082, 1.29, 9.611], [7.357, 3.101, 6.236], [7.292, 0.147, 14.972], [5.222, 10.101, 17.492], [7.36, 7.138, 23.242], [0.595, 3.718, 19.389], [3.721, 2.442, 17.845], [8.508, 1.889, 23.67], [7.985, 8.479, 16.9], [8.834, 3.64, 21.857], [7.534, 0.258, 19.003], [10.184, 8.957, 20.047], [3.258, 5.385, 23.667], [0.86, 3.636, 21.664], [0.821, 8.888, 23.622], [6.458, 9.318, 16.093], [8.89, 1.533, 18.323], [8.51, 8.887, 23.67], [3.376, 8.941, 17.537], [6.109, 3.641, 21.657], [4.842, 3.538, 14.101], [5.339, 3.608, 18.705], [0.489, 7.262, 19.438], [7.361, 3.639, 23.243], [3.264, 8.892, 23.666], [6.068, 8.89, 23.611], [4.7, 8.891, 22.137], [9.788, 3.418, 17.927], [9.952, 8.889, 22.148], [3.263, 1.889, 23.666], [8.354, 1.821, 16.279], [3.58, 3.639, 21.849], [5.565, 7.882, 15.124], [5.059, 7.531, 17.777], [1.961, 8.554, 18.928], [3.584, 7.139, 21.857], [1.702, 4.891, 18.172], [4.7, 1.891, 22.136], [7.363, 0.137, 23.243], [0.819, 1.89, 23.625], [9.951, 1.89, 22.149], [2.113, 3.637, 23.247], [5.688, 0.154, 19.447], [10.276, 5.426, 20.067], [8.833, 7.142, 21.852], [6.063, 5.39, 23.614], [2.113, 7.139, 23.247], [6.11, 7.137, 21.655], [0.862, 7.142, 21.663], [5.409, 4.743, 17.084], [3.583, 0.141, 21.85], [2.91, 6.998, 16.55], [2.686, 10.057, 16.143], [2.118, 0.138, 23.248], [10.48, 0.391, 17.931], [5.89, 7.026, 19.54], [1.544, 3.122, 15.648], [4.991, 5.29, 19.882], [4.893, 1.918, 19.964], [0.816, 5.393, 23.615], [2.014, 2.129, 19.523], [8.506, 5.391, 23.666], [4.697, 5.388, 22.139], [4.774, 6.367, 16.12], [6.067, 1.892, 23.61], [5.015, 8.838, 20.022], [4.706, 2.012, 15.192], [1.873, 5.109, 16.201], [9.404, 0.942, 14.316], [8.836, 0.139, 21.857], [0.862, 0.138, 21.667], [6.111, 0.138, 21.657], [1.026, 0.057, 19.514], [9.947, 5.392, 22.142], [0.155, 2.482, 14.037], [2.901, 1.551, 15.932], [7.154, 3.042, 18.312], [9.592, 5.947, 13.086], [8.237, 3.928, 16.516], [6.729, 3.855, 13.827], [7.679, 3.903, 12.069], [3.098, 1.676, 18.817], [9.952, 5.341, 14.292], [8.368, 0.968, 15.156], [7.948, 5.915, 16.382], [7.683, 6.784, 18.884], [5.442, 8.042, 12.291], [3.09, 0.264, 18.828], [2.031, 8.254, 12.84], [10.044, 1.841, 20.026], [0.423, 5.831, 15.086], [3.052, 9.127, 12.609], [10.036, 7.046, 17.744], [9.388, 4.108, 14.575]]}, "structure_after_r2SCAN": {"cell_angstrom": [10.5, 10.5, 29.0], "elements": "O O O O Si O Si O O O O O Si O O Si Si Si O Si Si O O O Si O Si O O Si O O O Si O O O O O Si Si O O Si O O O O O Si Si O O O O O O Si Si O Si O O O Si Si O O Si O O Si O O Hf Hf O O O O O O O O O Hf Hf O Hf O Hf Hf Hf Hf O O Hf O Hf O O O O O O O O Hf Hf O Hf Hf Hf O O O Hf O O O O O O Hf O Hf O O O O O O Hf Hf O O O Hf O O O O Hf Hf In In O O In O In B B B O O O O B O O O O O", "tags": "10110000110111101011100100001110110111110001000101110100000011100101001011211212112221121211122221221211121222221122222121121111121221211112221211111111111111111111", "positions_angstrom": [[3.931, 8.601, 10.11], [8.443, 6.073, 7.871], [7.227, 6.22, 12.164], [5.036, 0.068, 11.712], [9.724, 2.888, 8.353], [2.887, 0.908, 8.057], [4.263, 3.494, 7.025], [10.034, 6.24, 5.861], [0.623, 8.917, 10.295], [9.769, 0.215, 11.484], [4.219, 4.968, 6.358], [9.233, 6.453, 10.369], [3.638, 1.785, 9.241], [5.429, 6.462, 10.16], [2.188, 6.849, 12.996], [7.697, 0.242, 5.882], [2.852, 2.65, 12.086], [8.454, 5.959, 6.238], [7.324, 1.491, 11.219], [2.94, 5.699, 12.118], [5.703, 6.614, 11.748], [3.634, 6.554, 8.22], [2.22, 6.694, 6.055], [9.48, 2.732, 11.952], [1.938, 1.7, 6.971], [7.77, 4.581, 5.648], [6.352, 8.117, 6.142], [4.83, 7.526, 5.998], [7.656, 4.426, 10.127], [6.09, 0.6, 10.604], [1.952, 1.774, 13.114], [3.028, 2.708, 6.269], [8.909, 8.82, 8.992], [8.739, 5.319, 9.313], [8.655, 2.882, 7.165], [9.26, 1.802, 9.459], [2.848, 6.246, 10.6], [4.382, 2.781, 12.561], [2.768, 1.966, 10.598], [8.981, 1.516, 11.008], [7.491, 9.409, 8.525], [9.236, 10.458, 5.439], [0.541, 7.594, 7.956], [10.3, 9.226, 11.696], [6.641, 9.567, 5.41], [3.904, 3.24, 8.617], [10.012, 4.357, 8.987], [6.763, 9.823, 9.892], [6.643, 8.289, 7.725], [3.95, 7.006, 9.7], [8.152, 6.873, 16.991], [0.82, 8.805, 12.861], [7.672, 0.173, 7.516], [8.962, 8.35, 12.036], [0.144, 10.117, 7.724], [0.609, 8.67, 5.555], [5.844, 3.1, 6.854], [0.024, 8.908, 8.804], [0.727, 7.261, 6.356], [7.322, 1.73, 5.33], [8.774, 6.785, 11.861], [2.281, 4.222, 12.141], [4.574, 5.703, 12.508], [1.306, 0.767, 5.798], [0.179, 10.134, 6.093], [4.369, 9.115, 11.62], [0.671, 2.4, 7.771], [3.484, 4.543, 14.784], [3.73, 6.478, 6.622], [7.495, 7.1, 5.596], [5.156, 1.294, 9.504], [7.357, 3.101, 6.236], [7.267, -0.182, 14.269], [4.997, 9.711, 17.067], [7.036, 6.799, 22.766], [0.227, 3.414, 18.933], [3.431, 2.188, 17.386], [8.184, 1.549, 23.194], [7.674, 8.298, 16.377], [8.51, 3.3, 21.381], [7.263, -0.032, 18.559], [9.932, 8.585, 19.56], [2.933, 5.045, 23.191], [0.536, 3.296, 21.188], [0.497, 8.548, 23.146], [6.22, 9.223, 15.524], [8.605, 1.245, 17.846], [8.185, 8.547, 23.194], [3.179, 8.549, 17.086], [5.784, 3.301, 21.181], [4.938, 3.072, 14.441], [5.098, 3.2, 18.303], [0.226, 6.85, 18.925], [7.036, 3.299, 22.767], [2.939, 8.552, 23.19], [5.743, 8.55, 23.135], [4.375, 8.551, 21.66], [9.45, 3.166, 17.436], [9.627, 8.549, 21.672], [2.938, 1.549, 23.19], [7.995, 1.486, 15.833], [3.255, 3.299, 21.373], [5.309, 7.682, 14.741], [4.877, 7.082, 17.346], [1.693, 8.211, 18.418], [3.26, 6.8, 21.381], [1.353, 4.799, 17.908], [4.375, 1.551, 21.66], [7.039, -0.202, 22.767], [0.494, 1.55, 23.148], [9.627, 1.55, 21.673], [1.789, 3.298, 22.77], [5.433, -0.199, 19.005], [9.874, 5.099, 19.6], [8.508, 6.802, 21.375], [5.738, 5.05, 23.138], [1.789, 6.799, 22.771], [5.786, 6.798, 21.179], [0.538, 6.802, 21.187], [5.338, 4.113, 16.383], [3.258, -0.198, 21.374], [2.833, 6.62, 16.135], [2.503, 9.591, 15.627], [1.793, -0.202, 22.772], [10.206, 0.088, 17.448], [5.668, 6.716, 19.108], [1.378, 2.795, 15.53], [4.78, 4.941, 19.325], [4.64, 1.574, 19.491], [0.491, 5.053, 23.139], [1.676, 1.841, 19.001], [8.181, 5.052, 23.19], [4.372, 5.048, 21.662], [4.727, 6.046, 15.66], [5.743, 1.552, 23.134], [4.691, 8.49, 19.525], [4.696, 1.328, 15.08], [1.763, 4.808, 15.946], [9.494, 0.687, 14.156], [8.511, -0.201, 21.381], [0.537, -0.202, 21.191], [5.786, -0.202, 21.181], [0.724, -0.336, 19.015], [9.623, 5.052, 21.666], [0.09, 2.33, 13.872], [2.657, 1.088, 15.394], [6.909, 2.689, 17.974], [9.541, 5.808, 12.876], [7.785, 3.669, 16.007], [6.762, 3.67, 13.912], [7.775, 3.905, 12.175], [2.727, 1.388, 18.272], [9.9, 5.181, 14.065], [8.267, 0.657, 14.723], [7.54, 5.727, 16.003], [7.477, 6.674, 18.48], [5.538, 8.138, 12.142], [2.759, -0.016, 18.258], [2.048, 8.212, 12.837], [9.704, 1.548, 19.551], [0.386, 5.627, 14.836], [3.106, 9.036, 12.591], [9.748, 6.814, 17.231], [9.288, 3.97, 14.289]]}, "run_times": ["melt and quench of 2 cells with the learned potential PET-MAD, 64 runs (164 atoms): 2,041 to 6,182 s each on 4 vCPUs (AMD EPYC, Intel Xeon).", "r²SCAN relaxation, 128 runs (164 atoms): 115 to 1,090 s each on 16 vCPUs (AMD EPYC, Intel Xeon).", "HSE06 single point, 4 runs (164 atoms): 442 to 849 s each on 16 vCPUs (AMD EPYC, Intel Xeon)."]}